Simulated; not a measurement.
{"formula": "Ag2HgSnTe2S2", "space_group": "C2", "property": "Bader charges", "method": {"name": "r²SCAN+rVV10, with Bader's analysis of the density", "program": "our DFT code", "known_error": "In our tests on over 100 crystals, our DFT code's and VASP's mean charges of an element differed by 0.01 e in the median, and by about 0.3 e at most, in perchlorates, where our DFT code's match a calculation with all the electrons."}, "notes": ["A Bader charge is not an oxidation state: in a salt it's usually smaller, and in an alloy it also counts how the atoms share the space.", "Our own script averages the atoms' charges, and gives any maximum of the density on a bond between two like atoms of a non-metal or metalloid to those atoms.", "The values leave out spin–orbit coupling.", "The remaining notes are on the crystal's structure and ground state.", "The ground state's two gaps alone don't show whether spin–orbit coupling has inverted the bands.", "r²SCAN+rVV10 puts Cu's and Ag's filled d levels too high, so such a compound's gap is typically 0.6 to 1.1 eV too narrow, and can close."], "structure": {"cell": {"a": 13.691, "b": 6.03, "c": 6.036, "beta": 115.1}, "sites": [["Ag", "4c", 0.2473, 0, 0.3168], ["Hg", "2a", 0, 0.5436, 0], ["Sn", "2b", 0, 0.057, 0.5], ["Te", "4c", 0.1405, 0.7846, 0.8672], ["S", "4c", 0.1143, 0.2678, 0.3591]], "relaxed_in": "r²SCAN+rVV10", "starting_structure": "a calculated one from the Open Quantum Materials Database"}, "values": {"mean_charges_e": {"Ag": 0.3, "Hg": 0.35, "Sn": 1.18, "Te": -0.29, "S": -0.78}, "mean_basin_volumes_Å3": {"Ag": 23.1, "Hg": 27.4, "Sn": 22.5, "Te": 37.8, "S": 27.0}}, "ground_state": {"method": "r²SCAN+rVV10", "program": "our DFT code", "energy_above_hull_meV_per_atom": 59, "magnetic_order": "none"}, "run_times": {"this_property": ["Our DFT code, r²SCAN+rVV10 single point with Bader charges (8 atoms, 200 k-points): 31 s on 4 vCPUs (AMD EPYC)."]}}